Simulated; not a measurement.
{"formula": "K4RaU3O12", "space_group": "R-3m", "property": "band gap", "method": {"name": "HSE06, without phonons or spin–orbit coupling, but for the values that name the coupling", "program": "dft", "known_error": "In our three tests on gaps that end in an empty f level, HSE06 without spin–orbit coupling lay 0 to 1.1 eV above the measured optical gap."}, "notes": ["The change that spin–orbit coupling makes to the gap is from HSE06 made self-consistent with it.", "Coordinates of k are in the reciprocal axes of the conventional cell.", "The remaining notes are on the crystal's structure and ground state.", "Nearly all the compounds of Ra from which the hull is built are copies of like elements' compounds, so a missing competing phase is likelier than usual."], "structure": {"cell": {"a": 12.35, "c": 7.775}, "sites": [["K", "3a", 0, 0, 0], ["K", "9d", 0.5, 0, 0.5], ["Ra", "3b", 0, 0, 0.5], ["U", "9e", 0.5, 0, 0], ["O", "18g", 0.249, 0, 0.5], ["O", "18h", 0.0916, 0.9084, 0.2041]], "relaxed_in": "r²SCAN", "starting_structure": "a guess, made by putting other elements into another crystal's structure, with its cell estimated from like compounds, by learned potentials and a fit to DFT's volumes"}, "values": {"band_gap_eV": 4.01, "gap_type": "indirect, but nearly direct", "valence_top_at": "Γ", "conduction_bottom_at": "zone-boundary point k = (0, 1, 0.5)", "least_direct_gap_eV": 4.04, "least_direct_gap_at": "Γ", "band_gap_with_spin_orbit_eV": 3.28, "gap_type_with_spin_orbit": "direct, or nearly so", "least_direct_gap_with_spin_orbit_eV": 3.28}, "ground_state": {"method": "r²SCAN", "program": "dft", "energy_above_hull_meV_per_atom": 4, "band_gap_eV": 2.32, "band_gap_with_spin_orbit_eV": 1.75, "magnetic_order": "none"}, "run_times": {"this_property": ["HSE06 single point with band energies, 2 runs (20 atoms, 3×3×3 k-mesh): 68 s (bands at 1 k-point) and 1.8 min (bands at 3 k-points) on 32 vCPUs (Intel Xeon).", "HSE06+SOC single point with band energies (20 atoms, 3×3×3 k-mesh, bands at 1 k-point): 9.5 min on 32 vCPUs (Intel Xeon).", "Together these used 6.6 vCPU-hours."]}}